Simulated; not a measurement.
{"formula": "K3NpO4(O2)", "space_group": "P2_1/c", "property": "Bader charges", "method": {"name": "r²SCAN, with Bader's analysis of the density", "program": "our DFT code", "known_error": "In our tests on over 100 crystals, our DFT code's and VASP's mean charges of an element differed by 0.01 e in the median, and by about 0.3 e at most, in perchlorates, where our DFT code's match a calculation with all the electrons."}, "notes": ["Sites are numbered by element in the order of the structure's list, and are given only where an element's atoms differ by 0.05 e or more.", "A Bader charge is not an oxidation state: in a salt it's usually smaller, and in an alloy it also counts how the atoms share the space.", "Our own script averages the atoms' charges, and gives any maximum of the density on a bond between two like atoms of a non-metal or metalloid to those atoms.", "The values leave out spin–orbit coupling.", "The remaining notes are on the crystal's structure and ground state.", "Where empty 5f levels set the gap, that in r²SCAN can be far narrower than a hybrid functional's, and we haven't tested it against measurement."], "values": {"mean_charges_e": {"K": 0.86, "Np": 2.88, "O": -0.91}, "charges_of_unlike_sites_e": {"O1": -0.67, "O2": -1.06, "O3": -1.01}, "mean_basin_volumes_Å3": {"K": 19.7, "Np": 13.8, "O": 16.2}}, "structure": {"cell": {"a": 5.374, "b": 6.542, "c": 10.989, "beta": 118.33}, "sites": [["K", "2a", 0, 0, 0], ["K", "4e", 0.2683, 0.0434, 0.7645], ["Np", "2d", 0.5, 0, 0.5], ["O", "4e", 0.0861, 0.5884, 0.0046], ["O", "4e", 0.2913, 0.0309, 0.3012], ["O", "4e", 0.4731, 0.2162, 0.0194]], "relaxed_in": "r²SCAN", "starting_structure": "a calculated one from the Alexandria database"}, "ground_state": {"method": "r²SCAN", "program": "our DFT code", "energy_above_hull_meV_per_atom": 40, "magnetic_order": "none"}, "run_times": {"this_property": ["Our DFT code, r²SCAN single point with Bader charges (20 atoms, 120 k-points): 13 s on 16 vCPUs (AMD EPYC)."]}}